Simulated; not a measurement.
{"formula": "BaSnF4", "space_group": "Amm2", "property": "Mössbauer parameters", "of": {"nucleus": "119Sn"}, "method": {"name": "r²SCAN", "program": "dft", "known_error": "In our tests its isomer shifts missed 27 measured ones by 0.12 mm/s on average, and its splittings were typically a quarter off, and too large for tin(II)."}, "notes": ["The parameters are for atoms at rest. Velocities are for the γ ray of 23.87 keV. The splitting has the sign of eQVzz, for the excited level's tabulated quadrupole moment Q of −132 mb (Stone, IAEA, INDC(NDS)-0833, 2021).", "The isomer shift is against CaSnO₃ or SnO₂, from the density at the nucleus by a straight line that is fitted to the measured shifts of 27 sites. How well it ranks similar crystals hasn't been tested.", "Spin–orbit coupling is left out, which can move the gradients at and beside Sn. In our tests it moved some heavy elements' by next to nothing, and Bi's in Bi₂Se₃ by over half.", "The remaining notes are on the crystal's structure and ground state.", "The gap of a halide in r²SCAN is typically 25 to 35% too narrow, by our tests."], "caution": "The crystal's structure or ground state is in some doubt; see the notes after the results.", "structure": {"cell": {"a": 5.755, "b": 6.34, "c": 6.282}, "sites": [["Ba", "2a", 0, 0, 0], ["Sn", "2b", 0.5, 0, 0.4591], ["F", "8f", 0.2573, 0.2108, 0.2873]], "relaxed_in": "r²SCAN", "starting_structure": "a calculated one from the Alexandria database"}, "values": {"sites": {"Sn": {"isomer_shift_mm_per_s": 3.77, "quadrupole_splitting_mm_per_s": 0.78, "Vzz_1e21_V_per_m2": -9.38, "asymmetry": 0.12, "Vzz_axis": "along c"}}}, "ground_state": {"method": "r²SCAN", "program": "dft", "energy_above_hull_meV_per_atom": 79, "magnetic_order": "none"}, "notes_on_the_results": {"notes": ["By Löwdin's projections, Sn's valence shell holds 1.75 s and 1.06 p electrons, of which the p orbital along the axis of Vzz holds 0.45 electrons, and the two across it 0.31 each on average. These counts move charge from anions to cations, so they compare only between sites with like neighbours, and to about 0.03 electron. In our tests an imbalance of under 0.2 electron followed the gradient poorly. In a few test crystals an s electron was worth about +3.6 mm/s of shift, and a p electron −0.4.", "The remaining notes are on the crystal's structure and ground state.", "The crystal lies 79 meV per atom above another structure of this formula, one from the Materials Project in space group P4/nmm."]}, "run_times": {"this_property": ["r²SCAN single point with electric field gradients (6 atoms, 360 k-points): 9 s on 4 vCPUs (AMD EPYC).", "r²SCAN single point (6 atoms, 360 k-points): 12 s on 4 vCPUs (AMD EPYC).", "Together these used 84 vCPU-seconds."]}}